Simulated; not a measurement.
{"formula": "Ra3Ta2O8", "space_group": "R-3m", "property": "electric field gradients and quadrupole couplings", "method": {"name": "r²SCAN", "program": "dft", "known_error": "In our tests on 74 crystals, 83 quadrupole couplings of various elements lay typically 10% from the measured ones, and within 25% four times in five, though small ones can be far off."}, "notes": ["The gradients are for atoms at rest. Vzz is the tensor's principal value of largest size. A coupling is the size of eQVzz/h, for the isotope's tabulated quadrupole moment Q (Stone, IAEA, INDC(NDS)-0833, 2021). A site's number counts its element's sites in the structure's order.", "Spin–orbit coupling is left out, which can move the gradients at and beside Ta. In our tests it moved some heavy elements' by next to nothing, and Bi's in Bi₂Se₃ by over half.", "We haven't compared a gradient at Ra1 and Ra2 with measurement, so the known error doesn't cover it.", "The remaining notes are on the crystal's structure and ground state.", "Nearly all the compounds of Ra from which the hull is built are copies of like elements' compounds, so a missing competing phase is likelier than usual.", "In a wide-gap oxide of Ti, V, Nb, Ta, Mo or W, the gap in r²SCAN is typically 0 to 15% below the measured edge of absorption, by our tests."], "values": {"sites": {"Ra1": {"Vzz_1e21_V_per_m2": -48.6, "asymmetry": 0.0}, "Ra2": {"Vzz_1e21_V_per_m2": -39.4, "asymmetry": 0.0}, "Ta": {"Vzz_1e21_V_per_m2": -1.77, "asymmetry": 0.0, "isotope": "181Ta", "quadrupole_coupling_size_MHz": 135, "highest_NQR_line_MHz": 29.0}, "O1": {"Vzz_1e21_V_per_m2": -1.36, "asymmetry": 0.0, "Vzz_axis": "along c (towards a neighbouring Ta)", "isotope": "17O", "quadrupole_coupling_size_MHz": 0.844, "highest_NQR_line_MHz": 0.253}, "O2": {"Vzz_1e21_V_per_m2": 1.27, "asymmetry": 0.71, "Vzz_axis": "at right angles to c", "isotope": "17O", "quadrupole_coupling_size_MHz": 0.786, "highest_NQR_line_MHz": 0.218}}}, "structure": {"cell": {"a": 6.17, "c": 21.941}, "sites": [["Ra", "3a", 0, 0, 0], ["Ra", "6c", 0, 0, 0.2007], ["Ta", "6c", 0, 0, 0.4062], ["O", "6c", 0, 0, 0.3223], ["O", "18h", 0.1637, 0.8363, 0.5656]], "relaxed_in": "r²SCAN", "starting_structure": "a guess, made by putting other elements into another crystal's structure, with its cell estimated from like compounds, by learned potentials and a fit to DFT's volumes"}, "ground_state": {"method": "r²SCAN", "program": "dft", "energy_above_hull_meV_per_atom": 22, "magnetic_order": "none"}, "notes_on_the_results": {"notes": ["By Löwdin's projections, O1's p orbital along the axis of Vzz holds 1.61 electrons, and the two across it 1.65 each on average; O2's p orbital along the axis of Vzz holds 1.64 electrons, and the two across it 1.64 each on average. These counts move charge from anions to cations, so they compare only between sites with like neighbours, and to about 0.03 electron. In our tests an imbalance of under 0.2 electron followed the gradient poorly."]}, "run_times": {"this_property": ["r²SCAN single point with electric field gradients (13 atoms, 196 k-points): 34 s on 4 vCPUs (Intel Xeon).", "r²SCAN single point (13 atoms, 196 k-points): 34 s on 4 vCPUs (Intel Xeon).", "Together these used 4.5 vCPU-minutes."]}}